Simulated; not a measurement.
{"formula": "EuRuOsP2", "space_group": "I-4m2", "property": "orbital make-up of the electronic states", "method": {"name": "r²SCAN, with Löwdin's projections of the states", "program": "our DFT code", "known_error": "In our tests on 61 crystals, our DFT code and VASP agreed within 0.05 eV on a centre and 1 point on a share nine times in ten, but another choice of orbitals often changes a share by 10 to 60% of itself, and typically moves a centre by 0.1 eV, or by 0.3 for an early metal's d and 0.7 for a metal's p."}, "notes": ["Our DFT code projects the states on free atoms' orbitals, made orthogonal by Löwdin's method, and our own script averages over energy, so counts and shares are approximate.", "A shell's centre is the mean energy of the middle 80% of its filled states, over all its element's atoms, and its marks are the means around their 10% and 90% points. Its count includes its share of the bonds, so a formally empty shell has one too.", "Energies are from the Fermi level, and states are counted down to −12 eV, or −17 for Eu 5d and P 3p. A shell may have gaps between its marks, so its centre is a mean and needn't be a level. Weight in a distant band can pull a mark far out, and the centre too.", "Densities of states are of both spins, and are converged to about 5%, except beside narrow peaks and in dips. Those at the Fermi level are averaged over about 0.1 eV, so beside a steep edge they take in its tail.", "The rest of the states lies in shells that aren't named, such as most elements' outer s, or in no orbital, as between the atoms. Most metals' empty p shells aren't projected on, so their neighbours' counts and shares take in part of that weight.", "The d shell of Eu is wide enough to take in part of the neighbours' states, so its weight in the filled states and at the Fermi level can be too high.", "These states are calculated without spin–orbit coupling, which would split Eu 4f and Os 5d.", "The remaining notes are on the crystal's structure and ground state.", "r²SCAN puts Eu's filled 4f levels too high, which narrows the gap of a compound of divalent Eu or closes it, and its volume can be 5% too small.", "r²SCAN can choose the wrong magnetic order in a metal."], "structure": {"cell": {"a": 4.039, "c": 10.763}, "sites": [["Eu", "2a", 0, 0, 0], ["Ru", "2c", 0, 0.5, 0.25], ["Os", "2d", 0, 0.5, 0.75], ["P", "4e", 0, 0, 0.3558]], "relaxed_in": "r²SCAN", "starting_structure": "a calculated one from the Open Quantum Materials Database"}, "values": {"filled_shells": {"Eu 5d": {"electrons_per_atom": 1.7, "centre_eV": null, "lower_mark_eV": null, "upper_mark_eV": -0.7}, "Eu 4f": {"electrons_per_atom": 6.8, "centre_eV": -0.46, "lower_mark_eV": -0.6, "upper_mark_eV": -0.3}, "Ru 4d": {"electrons_per_atom": 7.4, "centre_eV": -3.09, "lower_mark_eV": -6.0, "upper_mark_eV": -1.0}, "Os 5d": {"electrons_per_atom": 7.1, "centre_eV": -3.35, "lower_mark_eV": -6.2, "upper_mark_eV": -1.0}, "P 3p": {"electrons_per_atom": 3.4, "centre_eV": -5.08, "lower_mark_eV": -6.9, "upper_mark_eV": -2.2}}, "states_at_the_fermi_level_per_eV_per_atom": 0.45, "mean_states_per_eV_per_atom_in_ranges_from_the_fermi_level": {"−1.5 to 0 eV": 1.44, "−0.3 to 0 eV": 0.7, "0 to 0.3 eV": 0.43, "0 to 1.5 eV": 0.43}, "shares_at_the_fermi_level_percent": {"Eu 4f": 26, "P 3p": 18, "Ru 4d": 18, "Os 5d": 17, "Eu 5d": 11, "the rest": 11}, "states_at_the_fermi_level_per_eV_per_atom_of_its_element": {"Eu 5d": 0.25, "Eu 4f": 0.58, "Ru 4d": 0.39, "Os 5d": 0.37, "P 3p": 0.2}}, "ground_state": {"method": "r²SCAN", "program": "our DFT code", "energy_above_hull_meV_per_atom": 0, "magnetic_order": "ferromagnetic"}, "notes_on_the_results": {"notes": ["Part of Eu 5d lies far down, among the s bands, which pull its lower mark down to −11.3 eV, and can pull its centre too, which comes out at −4.04 eV, so neither is given as a value.", "Within 1.5 eV of the Fermi level the density of states, per eV and atom and averaged over about 0.1 eV, is highest (5.16) at −0.45 eV. It stays above half of that from −0.58 to −0.33 eV. Within 1.5 eV of the Fermi level it is lowest (0.34) at +1.00 eV."]}, "run_times": {"this_property": ["Our DFT code, r²SCAN single point with density of states (5 atoms, 9×9×9 k-mesh, 17×17×17 k-mesh for the density of states, spin-polarised): 23 s on 16 vCPUs (AMD EPYC)."]}}